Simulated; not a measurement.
{"formula": "Li2MgPd2Sn2", "space_group": "R-3m", "property": "relaxed structure and formation energy", "method": {"name": "r²SCAN", "program": "dft", "known_error": "On alloys and other crystals with few anions or none in our tests, it missed measured formation enthalpies by 0.05 eV per atom and volumes by 1.5% on average. Its competing phases and elements may have used any of our builds. Put on one zero, their energies agreed within 0.13 meV per atom in nine of ten, but about one magnetic run in fifty ended in another state."}, "notes": ["A learned potential took the relaxation's first steps, and DFT finished it. No distortion of lower symmetry was looked for, except any that an order of spins or orbitals brings, so the crystal may be unstable against one.", "The values with spin–orbit coupling rest on a further run, with no atom moved. All the others leave it out.", "The hull is built from a list of measured and predicted phases of these elements, in the same method. Most of those were relaxed by a learned potential and then loosely by DFT, which in a few left the potential's cell as it was.", "In our tests the cohesive energies of 22 transition metals missed by 0.4 eV per atom on average, and a compound carries its elements' errors in proportion.", "The states at the Fermi level are averaged over about 0.1 eV.", "Our list of phases has no other structure of this formula, so none was compared.", "r²SCAN puts grey tin, the reference for Sn, about 0.1 eV per atom too far below white tin, the metal (against the real difference in Mehl et al., arXiv:2010.07168). So a metal's formation energy can be about 0.1 eV too high for each Sn atom, as our fit to measured intermetallics also finds, with a wide scatter. That changes its energy above the hull only where elemental Sn is a competing phase."], "values": {"formation_energy_eV_per_atom": -0.604, "energy_above_hull_meV_per_atom": 0, "cohesive_energy_eV_per_atom": 3.4, "band_gap_eV": 0.0, "states_at_fermi_level_per_eV_per_atom": 0.25, "unenhanced_sommerfeld_coefficient_mJ_per_K2_per_mol_of_atoms": 0.58, "density_g_per_cm3": 6.76, "volume_Å3_per_atom": 17.15, "magnetic_order": "none", "formation_energy_with_spin_orbit_eV_per_atom": -0.601, "band_gap_with_spin_orbit_eV": 0.0, "states_at_fermi_level_with_spin_orbit_per_eV_per_atom": 0.25, "dimensions_of_bonding": 3, "is_polar": false, "nearest_neighbours_Å": {"Li–Pd": 2.66, "Pd–Sn": 2.72, "Mg–Pd": 2.83}, "neighbours": {"Li": "4 Pd (1 at 2.66 and 3 at 3.25 Å), 3 Li at 2.73 Å, 6 Sn (3 at 2.89 and 3 at 3.26 Å) and 1 Mg at 2.99 Å", "Mg": "6 Pd at 2.83 Å, 2 Li at 2.99 Å and 6 Sn at 3.17 Å", "Pd": "4 Li (1 at 2.66 and 3 at 3.25 Å), 4 Sn (3 at 2.72 and 1 at 2.85 Å) and 3 Mg at 2.83 Å", "Sn": "4 Pd (3 at 2.72 and 1 at 2.85 Å), 6 Li (3 at 2.89 and 3 at 3.26 Å), 1 Sn at 3.14 Å and 3 Mg at 3.17 Å"}, "shortest_distances_of_other_pairs_Å": {"Pd–Pd": 3.38}, "lowest_mixture_of_other_formulas": [{"formula": "LiMgPdSn", "space_group": "F-43m", "share_of_atoms": 0.381, "formation_energy_eV_per_atom": -0.596, "structure_is_from": "the Materials Project"}, {"formula": "Li3Pd2Sn2", "space_group": "R-3m", "share_of_atoms": 0.333, "formation_energy_eV_per_atom": -0.599, "structure_is_from": "Alexandria"}, {"formula": "Mg2Pd3Sn2", "space_group": "R3m", "share_of_atoms": 0.167, "formation_energy_eV_per_atom": -0.64, "structure_is_from": "OQMD"}, {"formula": "Li2PdSn2", "space_group": "I4_1/amd", "share_of_atoms": 0.119, "formation_energy_eV_per_atom": -0.5, "structure_is_from": "OQMD"}], "energy_above_that_mixture_meV_per_atom": -11}, "structure": {"cell": {"a": 4.544, "c": 20.135}, "sites": [["Li", "6c", 0, 0, 0.1484], ["Mg", "3a", 0, 0, 0], ["Pd", "6c", 0, 0, 0.2805], ["Sn", "6c", 0, 0, 0.4221]], "relaxed_in": "r²SCAN", "before_relaxation": {"source": "a guess, made by putting other elements into another crystal's structure, and relaxing or resizing it with learned potentials", "space_group": "R-3m", "cell": {"a": 4.548, "c": 20.091}, "sites": [["Li", "6c", 0, 0, 0.1486], ["Mg", "3a", 0, 0, 0], ["Pd", "6c", 0, 0, 0.2815], ["Sn", "6c", 0, 0, 0.4218]]}}, "notes_on_the_results": {"notes": ["The formation energy is relative to bcc Li, hcp Mg, fcc Pd (ferromagnetic in r²SCAN, unlike the real metal; the moments lower that metal by about 10 meV per Pd atom) and grey Sn.", "The relaxed crystal is itself among the listed phases, one built by analogy with a form of Li₂MgPd₂Ge₂.", "No moments survive from a start with parallel spins."]}, "run_times": {"relaxation_and_ground_state": ["The learned potential PET-MAD, first guess at the structure, which DFT may not use (7 atoms): 11 s on 4 vCPUs (AMD EPYC).", "r²SCAN single point, 4 runs (7 atoms): from 8 s (108 k-points, spin-polarised) to 13 s (864 k-points) on 4 vCPUs (Intel Xeon), summing to 40 s.", "r²SCAN relaxation (7 atoms, 320 k-points, 5 steps): 17 s on 4 vCPUs (Intel Xeon).", "r²SCAN single point with band energies (7 atoms, 392 k-points, bands at 213 k-points): 20 s on 4 vCPUs (Intel Xeon).", "r²SCAN single point with density of states (7 atoms, 196 k-points, 1,568-point k-mesh for the density of states): 8 s on 4 vCPUs (Intel Xeon).", "r²SCAN+SOC single point with density of states (7 atoms, 196 k-points, 1,568-point k-mesh for the density of states): 17 s on 16 vCPUs (Intel Xeon).", "Together these used 11 vCPU-minutes."]}}